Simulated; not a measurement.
{"property": "binding of a point defect to a dislocation", "host": "AlAs", "host_structure": "zinc-blende", "dislocation": "perfect 60° dislocation", "burgers_vector": "1/2⟨110⟩, 4.02 Å long", "line": "⟨110⟩", "glide_plane": "{111}", "core": "As core", "form": "glide set, with a 5/7 ring and a single period (rings as seen along the line)", "defect": "S in place of As", "series": ["Substitutes for As, and its vacancy, at the perfect 60° dislocation (As core) in AlAs, by defect", "S in place of As at the dislocations of AlAs, by dislocation"], "definition": "The defect's energy in the perfect crystal less that at its best place found at the core, each over the same cell without it, so that a positive value means attraction. The defect is defined by the atoms added and removed, and may take any shape. The main value has the Fermi level at the middle of each method's own gap, and on each side the charge that HSE06 makes stable there, among those found. The cores' own bands keep their filling.", "cell": "A periodic cell of 576 atoms, 16.1 Å long along the line, has two straight dislocations of opposite sign. Each lies 20 Å from the nearest other, and the cell was strained to cancel its mean stress, except along the line. They were begun undissociated, and the cell is too small for widely split partials. The two cores are chemically unlike, and can carry opposite charges, which shifts each one's electrostatic potential. One dislocation takes the defect.", "method": "Plane-wave PAW DFT in our DFT code, at 0 K, with no vibrations or spin–orbit coupling. Every run has a cutoff of 330 eV (the middle of its fade, and below the program's default for many elements), with our DFT code's larger frozen core for As, and Gaussian smearing of 0.01 eV. r²SCAN relaxed the structures, at its own lattice. The values in HSE06 and a dielectric-dependent r²SCAN hybrid (12.1% exact exchange, which is 1/ε∞ in r²SCAN) are single points on those. Each supercell's energy follows our DFT code's search for lower electronic states, magnetic ones included. The reference is a perfect supercell of 576 atoms with the same length along the line. Forces are under 0.02 eV/Å, at the k-point (¼, ¼, ¼). Charged cells have Kumagai and Oba's correction, with r²SCAN's static permittivity (a mean of 10.3), and the two cells are aligned by the potential at the atoms farthest from the cores. A charge counts only where our own test finds its carriers bound to the defect, and not spread through the cell or along a core. A carrier that only a hybrid's own relaxation would trap is missed.", "search": "At the core the learned potential PET-MAD made 57 relaxations, from unlike sites and from random leaps. At each charge of the main search another learned potential relaxed 37 starts. DFT relaxed 21 structures: the lowest of those and some sites picked for their strain or bonding, and at other charges its own lowest and some with a bond opened. The perfect crystal was searched likewise, with 3 in DFT.", "known_errors": "This kind of calculation missed its small check against measurements. In Si, r²SCAN binds neutral O 44% and neutral B 90% more strongly than measured, and neutral Au 53% more weakly, though measurements average over sites. A weaker check of sites, mostly against images of nitride alloys, passed with 9 of 10: in eight cases in GaN, AlN and diamond (four from one experiment) r²SCAN puts the solute on the observed side of the core, as its size alone would, and in GaN it picks the dislocation that gathers more Al, but not the one that gathers more Mg. Binding energies in other hosts, and the charge levels, are unchecked. In 15 repeats, a cell with 1.8 times the atoms changed r²SCAN's binding by 0.025 eV (3%) on average, and by up to 0.08 eV (20%) for a charged dopant in GaAs. In 5, a longer line changed it by 0.016 eV (1%) on average. In 29 random cases, two searches from different seeds, one twice as wide and neither with exchanges of atoms, gave main values within 0.05 eV in 25. For a vacancy and an interstitial in SiC they differed by 0.6 and 0.7 eV (19 and 66%). In 6 cases the energy at some charge differed by over 0.1 eV, so the other charges and the levels are less sure. On 67 bindings in 14 semiconductors, r²SCAN in VASP differed by 0.024 eV (2%) on average, and at most by 0.18 eV (43%), for Cu in InP. That leaves out five in which VASP ended in another spin state, and those in which it gave no value. In 58 tests of r²SCAN, PBEsol and RPBE on small cells, these settings gave forces within 0.5% of those at 600 eV with the default cores.", "doubts": ["A charged defect's binding here includes the electrostatic potential of a charged line, which depends on the distance to the other core, and in a real crystal on its screening."], "charge": {"at_the_core": 1, "in_the_perfect_crystal": 1}, "binding_energy_eV": {"r²SCAN": 0.78, "HSE06": 0.74, "dielectric-dependent r²SCAN hybrid": 0.82}, "agreement": "All find attraction. They span 0.08 eV, or 10% of their mean size.", "by_charge": {"+2": {"r²SCAN at the core": "3 Al at 2.33–2.35 Å, 1.0 μB, but not stable while the clean core is neutral, so the core itself may hold these carriers", "r²SCAN in the perfect crystal": "not calculated"}, "+1": {"r²SCAN at the core": "3 Al at 2.33–2.35 Å, 0.0 μB", "r²SCAN in the perfect crystal": "4 Al at 2.47 Å, 0.0 μB", "binding_eV": {"r²SCAN": 0.78, "HSE06": 0.74}}, "0": {"r²SCAN at the core": "3 Al at 2.26–2.31 Å, 1.0 μB", "r²SCAN in the perfect crystal": "leaves electrons in a band"}, "−1": {"r²SCAN at the core": "3 Al at 2.25–2.31 Å, 0.0 μB", "r²SCAN in the perfect crystal": "leaves electrons in a band"}, "−3": {"r²SCAN at the core": "changes the other dislocation's bonds, probably by passing carriers to it", "r²SCAN in the perfect crystal": "not calculated"}}, "charge_levels": {"about": "Transitions between the charges that count, in eV above the perfect crystal's valence edge, so with no shallow, hydrogen-like ones. HSE06 has only the charges that r²SCAN makes stable, or nearly so, in or near its gap, at the core or in the crystal. The core's are given only within the window in which the clean core stays neutral, as judged by the clean array's bands and by opening or forming a bond to trap two carriers, with like trials of one. Here it's narrowed by a deeper trap, which separate runs found by relaxing a guest's charged form without the guest.", "r²SCAN": {"crystal's_gap": 1.81, "in_the_perfect_crystal": "none found", "window": [0.59, 1.35], "at_the_core": {"+1/−1": 1.12}, "binding_eV_with_the_Fermi_level_at_the_window's_ends": [0.78, 1.24]}, "HSE06": {"crystal's_gap": 2.09, "in_the_perfect_crystal": "none found", "window": [0.83, 1.65], "at_the_core": {"+1/−1": 1.35}, "binding_eV_with_the_Fermi_level_at_the_window's_ends": [0.74, 1.34]}}, "by_place": {"about": "r²SCAN's binding at each unlike place that it relaxed, with the charge +1 there and in the perfect crystal.", "columns": ["x from the core's middle (Å)", "y", "the clean site's volume (% over the crystal's)", "nearest atoms", "binding (eV)"], "rows": [[-4.9, -0.2, -0.5, "3 Al at 2.33–2.35 Å", 0.78], [4.2, -0.2, -1.8, "3 Al at 2.31–2.34 Å", 0.72], [-1.7, -0.4, -4.3, "3 Al at 2.26–2.31 Å", 0.71], [-0.9, -3.6, -7.6, "4 Al at 2.36–2.48 Å", 0.68], [0.8, -0.4, 8.5, "2 Al + 1 As at 2.33–2.38 Å", 0.44], [-1.6, -0.3, -4.3, "3 Al at 2.27–2.33 Å", 0.36], [-1.4, -0.3, -4.3, "3 Al + 1 As at 2.37–2.50 Å", 0.01], [10.3, 9.9, 0.0, "4 Al at 2.46–2.48 Å", -0.03, "between the dislocations"]]}, "structures_in_r²SCAN": {"about": "Of the main states. Atoms are given in Å from the guest, with z along the line, and at the core y normal to {111}. The crystal's nearest neighbours are 2.46 Å apart. A Löwdin charge depends on its basis, and suits only a comparison of the two places.", "clean_core": {"period_ang": 4.02, "in_8.03_ang_of_line": {"rings_of_3_4_5_or_7_atoms": {"5": 2, "7": 6}, "atoms_without_their_four_usual_neighbours": {"As bonded to 2 Al and 1 As": 2, "As bonded to 3 Al and 1 As": 2}}, "shortest_and_longest_bonds_ang": {"Al–As": [2.38, 2.6], "As–As": [2.46, 2.46]}, "least_and_greatest_bond_angle_deg": [81, 135]}, "at_the_core": {"ang_from_the_core's_middle": 4.9, "side": "level with its middle", "clean_site's_Voronoi_volume_percent_over_the_crystal's": -0.5, "clean_site's_neighbours": {"Al": 4}, "electron's_potential_energy_at_the_clean_site_over_the_far_atoms'_eV": 0.11, "nearest_atoms": "3 Al at 2.33–2.35 Å", "ang_off_its_site": 0.31, "host_atoms_that_moved_over_0.3_bonds": 1, "Lowdin_charge_e": -0.32, "moment_added_to_the_cell_muB": 0.0, "charge_correction_eV": 0.07, "atoms": ["S 0.00 0.00 0.00", "Al -0.87 0.96 -1.93", "Al -0.45 -2.29 -0.14", "Al -0.83 0.96 1.98", "As 0.63 -3.14 1.82", "As -3.21 0.17 2.02", "As -3.24 0.16 -1.99", "As 3.32 -0.13 -1.91", "As -0.21 3.38 -1.89", "As 0.59 -3.19 -2.16", "As -0.20 3.38 2.03", "As 0.23 0.14 -3.95", "Al 3.80 1.10 0.13", "As 0.26 0.15 4.02", "As -2.73 -3.14 -0.11", "As 3.57 -0.13 2.15", "Al 2.95 -2.49 1.76", "Al -4.30 1.03 0.02"]}, "in_the_perfect_crystal": {"nearest_atoms": "4 Al at 2.47 Å", "ang_off_its_site": 0.0, "host_atoms_that_moved_over_0.3_bonds": 0, "Lowdin_charge_e": -0.24, "moment_added_to_the_cell_muB": 0.0, "charge_correction_eV": 0.08, "atoms": ["S 0.00 0.00 0.00", "Al 2.33 0.82 0.00", "Al 0.00 -2.47 0.00", "Al -1.16 0.82 2.02", "Al -1.16 0.82 -2.02", "As -1.15 3.27 -1.99", "As -3.46 -0.01 1.99", "As -1.15 3.27 1.99", "As 1.16 -3.25 -2.00", "As -3.46 -0.01 -1.99", "As 3.45 -0.01 2.00", "As 1.16 -3.25 2.01", "As 3.45 -0.01 -2.01", "As -2.31 -3.25 0.00", "As 2.30 3.27 0.00", "As 0.01 -0.01 -4.00", "As 0.01 -0.01 4.00"]}}, "run_times": ["r²SCAN relaxation of the host alone in the dipole's cell, with a search for lower electronic states, in our DFT code (576 atoms): 31 s on one H100.", "a search of a defect's sites and shapes, with the learned potential PET-MAD, 2 runs (576 atoms): 236 to 282 s each on 16 vCPUs (AMD EPYC, AMD EPYC 9755).", "r²SCAN relaxation of the defect in the dipole's cell, with a search for lower electronic states, in our DFT code, 21 runs (576 atoms): 30 to 179 s each on one H100.", "relaxations with a learned potential, and not DFT, 8 runs (576 atoms): 2 to 9 s each on one shared H100.", "r²SCAN relaxation of the host after the guest has left, in the dipole's cell, with a search for lower electronic states, in our DFT code, 5 runs (576 atoms): 31 to 41 s each on one H100.", "HSE06 single point of the defect in the dipole's cell, with a search for lower electronic states, in our DFT code, 3 runs (576 atoms): 50 to 66 s each on one H100.", "HSE06 single point of the host alone in the dipole's cell, with a search for lower electronic states, in our DFT code (576 atoms): 49 s on one H100.", "r²SCAN relaxation of carriers that the clean core traps, in the dipole's cell, with a search for lower electronic states, in our DFT code, 8 runs (576 atoms): 31 to 216 s each on one H100.", "HSE06 single point of carriers that the clean core traps, in the dipole's cell, with a search for lower electronic states, in our DFT code, 2 runs (576 atoms): 49 to 68 s each on one H100.", "dielectric-dependent r²SCAN hybrid single point of the defect in the dipole's cell, with a search for lower electronic states, in our DFT code (576 atoms): 80 s on one H100.", "dielectric-dependent r²SCAN hybrid single point of the host alone in the dipole's cell, with a search for lower electronic states, in our DFT code (576 atoms): 70 s on one H100.", "r²SCAN relaxation of the host alone in the perfect supercell, with a search for lower electronic states, in our DFT code (576 atoms): 24 s on one H100.", "r²SCAN relaxation of the defect in the perfect supercell, with a search for lower electronic states, in our DFT code, 3 runs (576 atoms): 27 to 58 s each on one H100.", "HSE06 single point of the defect in the perfect supercell, with a search for lower electronic states, in our DFT code (576 atoms): 49 s on one H100.", "HSE06 single point of the host alone in the perfect supercell, with a search for lower electronic states, in our DFT code (576 atoms): 50 s on one H100.", "dielectric-dependent r²SCAN hybrid single point of the defect in the perfect supercell, with a search for lower electronic states, in our DFT code (576 atoms): 69 s on one H100.", "dielectric-dependent r²SCAN hybrid single point of the host alone in the perfect supercell, with a search for lower electronic states, in our DFT code (576 atoms): 72 s on one H100."]}